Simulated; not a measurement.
{"formula": "NaI", "space_group": "Fm-3m", "property": "sound speeds, the Debye temperature, and rough estimates of the thermal conductivity", "method": {"name": "Christoffel's equation for sound, starting from the crystal as relaxed in OFR2", "program": "VASP 6.6.1", "run_in": "OFR2", "by_quantity": ["Debye temperature, longitudinal speed of sound, transverse speed of sound: OFR2, from the elastic constants"], "in_general": "The elastic constants, from strained cells in the ground state's own method, give the speeds and the Debye temperature. Cahill's model gives the conductivity of a glass, and Slack's formula a rough one for the crystal, with no scattering calculated and the anharmonicity guessed from Poisson's ratio. In our test on 51 measured crystals, with r²SCAN's elastic constants, Slack's was typically off by a factor of 2.6, either way. The ground state's own program gives the stresses. Our own scripts fit the elastic constants to them, and apply the published formulas."}, "structure": {"cell": {"a": 6.379}, "sites": [["Na", "4a", 0, 0, 0], ["I", "4b", 0.5, 0.5, 0.5]], "relaxed_in": "OFR2", "starting_structure": "a measured one from the Crystallography Open Database"}, "values": {"longitudinal_sound_speed_of_a_polycrystal_in_km/s": 2.86, "shear_sound_speed_of_a_polycrystal_in_km/s": 1.62, "Debye_mean_of_the_sound_speeds_in_km/s": 1.78, "highest_sound_speed_in_any_direction_in_km/s": 3.15, "lowest_sound_speed_in_any_direction_in_km/s": 1.41, "acoustic_impedance_of_a_polycrystal_in_MRayl": 11.0, "Debye_temperature_from_the_elastic_constants_in_K": 166, "least_lattice_thermal_conductivity_at_300_K_by_Cahill's_model_in_W/(m_K)": 0.33, "lattice_thermal_conductivity_at_300_K_by_Slack's_formula_in_W/(m_K)": 2.9}, "notes_on_the_results": {"notes": ["Sound, from the elastic constants by VASP's OFR2: in a polycrystal 2.86 km/s lengthwise and 1.62 in shear, from a bulk modulus of 18.0 GPa, a shear modulus of 10.0 GPa and a density of 3.84 g/cm³. Its acoustic impedance is 11.0 MRayl.", "The three waves' speeds in km/s are 3.15, 1.41 and 1.41 along a. Over all directions they range from 1.41 to 3.15.", "Debye temperature: 166 K, from a mean speed of 1.78 km/s, which is over the single crystal's directions and weights the slowest waves most.", "Cahill's model gives 0.33 W/(m K) at 300 K for the conductivity that its lattice would have as a glass, which is roughly the least that it could have.", "Slack's formula gives 2.9 W/(m K) at 300 K, for 2 atoms in the primitive cell and a Grüneisen parameter of 1.58, which is only guessed from Poisson's ratio, 0.27. No scattering of phonons was calculated."]}, "run_times": {"this_calculation": ["The learned potential PET-OMat, finite-difference Hessian to precondition DFT's relaxation, 2 runs (2 atoms): 1 s each on 4 vCPUs (AMD EPYC).", "VASP, OFR2 relaxation in a fixed cell for the elastic constants, 2 runs (2 atoms, 7×7×7 k-mesh, 1 step): 64 s to 7.7 min each on 16 vCPUs.", "Together these used 2.3 vCPU-hours."]}}